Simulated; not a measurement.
{"formula": "BaRhCu", "space_group": "P-6m2", "property": "relaxed structure and formation energy", "method": {"name": "r²SCAN", "program": "dft", "known_error": "On alloys and other crystals with few anions or none in our tests, it missed measured formation enthalpies by 0.05 eV per atom and volumes by 1.5% on average. Its competing phases and elements may have used any of our builds. Put on one zero, their energies agreed within 0.13 meV per atom in nine of ten, but about one magnetic run in fifty ended in another state."}, "notes": ["A learned potential took the relaxation's first steps, and DFT finished it. No distortion of lower symmetry was looked for, except any that an order of spins or orbitals brings, so the crystal may be unstable against one.", "The hull is built from a list of measured and predicted phases of these elements, in the same method. Most of those were relaxed by a learned potential and then loosely by DFT, which in a few left the potential's cell as it was.", "In our tests the cohesive energies of 22 transition metals missed by 0.4 eV per atom on average, and a compound carries its elements' errors in proportion.", "The states at the Fermi level are averaged over about 0.1 eV.", "The formation energy is relative to bcc Ba, fcc Rh and fcc Cu.", "Our list of phases has no other structure of this formula, so none was compared."], "values": {"formation_energy_eV_per_atom": -0.075, "energy_above_hull_meV_per_atom": 83, "cohesive_energy_eV_per_atom": 3.87, "band_gap_eV": 0.0, "states_at_fermi_level_per_eV_per_atom": 0.27, "unenhanced_sommerfeld_coefficient_mJ_per_K2_per_mol_of_atoms": 0.64, "density_g_per_cm3": 7.03, "volume_Å3_per_atom": 23.91, "magnetic_order": "none", "dimensions_of_bonding": 3, "is_polar": false, "nearest_neighbours_Å": {"Rh–Cu": 2.44, "Ba–Cu": 3.37}, "neighbours": {"Ba": "6 Cu at 3.37 Å and 6 Rh at 3.37 Å", "Rh": "3 Cu at 2.44 Å and 6 Ba at 3.37 Å", "Cu": "3 Rh at 2.44 Å and 6 Ba at 3.37 Å"}, "lowest_mixture_of_other_formulas": [{"formula": "BaRh2Cu", "space_group": "R3m", "share_of_atoms": 0.333, "formation_energy_eV_per_atom": -0.147, "structure_is_from": "Alexandria"}, {"formula": "BaRhCu2", "space_group": "R3m", "share_of_atoms": 0.333, "formation_energy_eV_per_atom": -0.121, "structure_is_from": "Alexandria"}, {"formula": "Ba2RhCu", "space_group": "P6_3/mmc", "share_of_atoms": 0.333, "formation_energy_eV_per_atom": -0.206, "structure_is_from": "OQMD"}], "energy_above_that_mixture_meV_per_atom": 83}, "structure": {"cell": {"a": 4.219, "c": 4.653}, "sites": [["Ba", "1a", 0, 0, 0], ["Rh", "1d", "1/3", "2/3", 0.5], ["Cu", "1f", "2/3", "1/3", 0.5]], "relaxed_in": "r²SCAN", "before_relaxation": {"source": "a calculated one from the Alexandria database", "space_group": "P-6m2", "cell": {"a": 4.284, "c": 4.678}, "sites": [["Ba", "1a", 0, 0, 0], ["Rh", "1d", "1/3", "2/3", 0.5], ["Cu", "1f", "2/3", "1/3", 0.5]]}}, "notes_on_the_results": {"notes": ["No lower state came from starting with parallel or opposed spins.", "It has no gap, as the valence and conduction bands overlap, by at least 0.67 eV."]}, "run_times": {"relaxation_and_ground_state": ["The learned potential PET-MAD, first guess at the structure, which DFT may not use (3 atoms): 16 s on 4 vCPUs (Intel Xeon).", "r²SCAN single point, 10 runs: from 6 s (3 atoms, 135 k-points, spin-polarised) to 42 s (6 atoms, 400 k-points, spin-polarised, light settings) on 4 vCPUs, summing to 2.8 min.", "r²SCAN relaxation (3 atoms, 648 k-points, 4 steps): 11 s on 4 vCPUs (AMD EPYC).", "r²SCAN relaxation (3 atoms, 3,584 k-points, 4 steps): 8 s on 16 vCPUs (AMD EPYC).", "r²SCAN single point with band energies, 4 runs (3 atoms, 900 k-points): from 8 s (bands at 35 k-points) to 27 s (bands at 735 k-points) on 4 vCPUs, summing to 58 s.", "Together these used 19 vCPU-minutes."]}}